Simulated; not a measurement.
{"formula": "TaON", "space_group": "I4_1md", "property": "phonon spectrum", "method": {"name": "harmonic phonons by finite displacements in r²SCAN", "program": "The DFT code for the forces and phonopy 4.13 for the dynamical matrices, with our own scripts for the force constants, their interpolation and the sums", "known_error": "In our tests of r²SCAN on insulators without moments, the highest optical frequency at Γ, without any longitudinal shift, was typically 1.3% from the measured one (91 crystals) and the entropy at 298 K 1.2% (62), with nine in ten within about 6 and 4%, but one soft polar mode was 30% too low. Those tests had phonopy's usual interpolation, and not this one, which hasn't been tested against measurement. It's least sure for the softest sound waves, which it can make too stiff or too soft, and so for the displacements, above all in layers, chains or molecules."}, "notes": ["The force constants are from frozen waves at 10 distinct wavevectors, on a superlattice that is at least 11 Å across.", "The LO–TO splitting is from Born charges and ε∞ found by perturbation theory with r²SCAN.", "The optical frequencies at Γ are without the shift of the longitudinal modes.", "The sums over the modes are given whether or not the crystal survives to each temperature, and leave out anharmonicity and thermal expansion.", "An instability between the calculated wavevectors could be missed, as could a weak one to a uniform strain.", "The Debye temperature is that of a Debye spectrum with the same mean frequency, and can lie far from the usual one, which rests on the sound waves.", "Wavevectors q are in the reciprocal axes of the conventional cell.", "The values leave out spin–orbit coupling.", "The remaining notes are on the crystal's structure and ground state.", "The gap in r²SCAN is typically 20 to 30% too narrow, by our tests."], "structure": {"cell": {"a": 3.907, "c": 10.279}, "sites": [["Ta", "4a", 0, 0, 0], ["O", "4a", 0, 0, 0.2279], ["N", "4a", 0, 0, 0.8112]], "relaxed_in": "r²SCAN", "starting_structure": "a calculated one from the Alexandria database"}, "values": {"has_imaginary_modes": false, "highest_frequency_cm-1": 927, "optical_frequencies_at_gamma_cm-1": [99, 99, 188, 188, 208, 237, 299, 299, 380, 512, 512, 696, 696, 707, 793], "highest_longitudinal_frequency_at_gamma_cm-1": 848, "frequencies_at_zone_boundary_cm-1": {"q = (0, 0, 1)": [48, 48, 106, 106, 153, 153, 172, 172, 305, 305, 371, 371, 513, 513, 695, 695, 820, 820], "q = (1/2, 0, 1/2)": [66, 92, 103, 150, 213, 218, 251, 276, 282, 315, 346, 397, 497, 634, 683, 691, 848, 920], "q = (1/2, 1/2, 0)": [102, 102, 156, 156, 230, 230, 270, 270, 295, 295, 414, 414, 626, 626, 697, 697, 923, 923]}, "dispersion_cm-1": {"(ζ, 0, 0)": {"ζ = 0": [0, 0, 0, 99, 105, 188, 200, 208, 237, 299, 363, 380, 512, 695, 696, 707, 793, 847], "ζ = 1/4*": [50, 65, 103, 123, 181, 190, 214, 238, 260, 326, 338, 386, 515, 662, 698, 702, 836, 885], "ζ = 1/2": [66, 85, 103, 156, 212, 215, 249, 282, 285, 315, 346, 394, 497, 634, 683, 691, 848, 920], "ζ = 3/4*": [67, 82, 109, 142, 186, 197, 214, 238, 267, 324, 331, 377, 520, 622, 671, 696, 837, 874], "ζ = 1": [48, 48, 106, 106, 153, 153, 172, 172, 305, 305, 371, 371, 513, 513, 695, 695, 820, 820]}, "(ζ, ζ, 0)": {"ζ = 0": [0, 0, 0, 99, 105, 188, 200, 208, 237, 299, 363, 380, 512, 695, 696, 707, 793, 847], "ζ = 1/8*": [42, 58, 94, 130, 131, 185, 207, 223, 244, 311, 363, 374, 540, 676, 691, 711, 826, 857], "ζ = 1/4": [83, 92, 151, 177, 184, 192, 205, 250, 267, 308, 362, 396, 601, 645, 676, 716, 882, 883], "ζ = 3/8*": [97, 104, 159, 181, 210, 225, 237, 271, 275, 302, 393, 413, 620, 649, 660, 714, 906, 919], "ζ = 1/2": [102, 102, 156, 156, 230, 230, 270, 270, 295, 295, 414, 414, 626, 626, 697, 697, 923, 923]}, "(0, 0, ζ)": {"ζ = 0": [0, 0, 0, 99, 99, 188, 188, 208, 299, 299, 380, 401, 512, 512, 696, 696, 793, 848], "ζ = 1/4*": [19, 19, 42, 100, 100, 186, 186, 205, 300, 300, 378, 398, 512, 512, 696, 696, 795, 846], "ζ = 1/2": [34, 34, 82, 102, 102, 180, 180, 196, 302, 302, 372, 390, 512, 512, 695, 695, 800, 840], "ζ = 3/4*": [44, 44, 105, 105, 120, 175, 175, 179, 304, 304, 369, 380, 513, 513, 695, 695, 809, 831], "ζ = 1": [48, 48, 106, 106, 153, 153, 172, 172, 305, 305, 371, 371, 513, 513, 695, 695, 820, 820]}}, "density_of_states": {"bin_width_cm-1": 50, "percent_of_modes": [1, 9, 7, 11, 13, 11, 5, 7, 2, 0, 2, 2, 6, 10, 2, 0, 2, 5, 4]}, "mean_frequency_cm-1": 389, "mean_frequency_by_element_cm-1": {"Ta": 174, "O": 425, "N": 568}, "debye_temperature_of_the_mean_frequency_K": 746, "widest_gap_cm-1": 81, "branch_groups": [{"branches": 12, "range_cm-1": [0, 416], "kinetic_energy_percent": {"Ta": 49, "O": 33, "N": 18}}, {"branches": 4, "range_cm-1": [497, 717], "kinetic_energy_percent": {"N": 65, "O": 32}}, {"branches": 2, "range_cm-1": [793, 927], "kinetic_energy_percent": {"N": 60, "O": 38}}], "zero_point_energy_meV_per_atom": 72.4, "vibrational_free_energy_meV_per_atom": {"50 K": 72, "100 K": 70, "200 K": 61, "298 K": 44, "600 K": -42, "1000 K": -210}, "vibrational_entropy_J_per_K_mol_atoms": {"50 K": 1.4, "100 K": 5.2, "200 K": 13.1, "298 K": 19.7, "600 K": 34.2, "1000 K": 46.2}, "isochoric_heat_capacity_J_per_K_mol_atoms": {"50 K": 3.1, "100 K": 8.2, "200 K": 14.6, "298 K": 18.3, "600 K": 22.7, "1000 K": 24.0}, "isochoric_specific_heat_at_298_K_J_per_g_K": 0.26, "mean_on_site_force_constant_N_per_m": {"Ta": 446, "O": 226, "N": 309}, "rms_displacement_along_one_axis_at_298_K_Å": {"Ta": 0.058, "O": 0.086, "N": 0.075}, "rms_displacement_along_one_axis_at_0_K_Å": {"Ta": 0.027, "O": 0.058, "N": 0.053}, "rms_displacement_by_axis_at_298_K_Å": {"Ta": {"c": 0.061, "perpendicular to c": 0.056}, "O": {"c": 0.092, "perpendicular to c": 0.082}, "N": {"c": 0.065, "perpendicular to c": 0.08}}}, "measured": ["Measured on TaNO (P21/c): highest zone-centre phonon 835 cm⁻¹ (powder, Raman at ambient conditions)."], "ground_state": {"method": "r²SCAN", "program": "dft", "energy_above_hull_meV_per_atom": 74, "magnetic_order": "none"}, "notes_on_the_results": {"notes": ["For the interpolation, each force constant, apart from the dipoles' part, which is summed by Ewald's method, is shared among its pair's periodic images, with weights that fall as the seventh power of their distance, and the shares are then adjusted to meet Born and Huang's conditions of rotational invariance and zero stress. That leaves the modes at the superlattice's own wavevectors as they were calculated.", "The zone's boundary is listed only where a wave doubles the cell. The softest mode there has 89% of its kinetic energy on Ta, and moves the atoms mostly perpendicular to c.", "The dispersion's lines are in the reciprocal axes of the conventional cell, and run from Γ up to the wave that doubles the primitive cell. A point with * is interpolated, which is least sure for the lowest branches, and can make a real mode imaginary, or an imaginary one real. At ζ = 0 the longitudinal modes have their shift for that direction.", "The remaining notes are on the crystal's structure and ground state.", "The crystal lies 74 meV per atom above another structure of this formula, a measured one (COD 1525454) in space group P2_1/c."]}, "run_times": {"this_property": ["r²SCAN single point, 27 runs: from 8 s (6 atoms, 256 k-points) to 22 s (12 atoms, 128 k-points) on 4 vCPUs (AMD EPYC), summing to 8.2 min.", "r²SCAN single point, 31 runs (24 atoms, 64 k-points): 8 to 17 s each on 16 vCPUs (AMD EPYC), summing to 6.4 min.", "r²SCAN DFPT permittivity and Born charges with their ground state (6 atoms, 200 k-points, further k-points of its own for the field's response): 15 s on 4 vCPUs (AMD EPYC).", "phonopy, phonon spectrum and thermal properties from given force constants (6 atoms): 3 s on 4 vCPUs (AMD EPYC).", "phonopy, phonon spectrum and thermal properties from given force constants (6 atoms): 11 s on 1 vCPU (Intel Xeon).", "phonopy, phonon density of states from given force constants (6 atoms): 5 s on 1 vCPU (Intel Xeon).", "phonopy, phonon dispersion from given force constants (6 atoms): 1 s on 1 vCPU (Intel Xeon).", "Together these used 2.3 vCPU-hours."]}}